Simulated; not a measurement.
{"formula": "RhGa3", "space_group": "P4_2/mnm", "property": "surface energy and work function", "of": {"face": "(1 0 0)", "terminations": ["2 Ga, with 2 Ga at 0.93 Å and Rh at 1.04 Å beneath it as cut", "2 Ga, with Rh at 0.11 Å beneath it as cut"]}, "method": {"name": "r²SCAN on a slab", "program": "dft", "known_error": "In our r²SCAN tests, work functions were 0.2 eV too low on average and up to 0.7 (37 faces of 16 crystals), and five elements' mean surface energies within 21% of measurement; compounds' are untested."}, "notes": ["The surface stress is rough: in our test on one face of a metal, it went from 0.8 to 1.9 N/m with the mesh and the thickness.", "The cut breaks 23.4 Ga–Ga (2.62 to 2.99 Å), 14.1 Rh–Ga (2.44 to 2.57 Å) and 2.3 Rh–Rh (2.93 Å) bonds per nm², for the two new faces together.", "The slab's two sides differ, so its energy and stress are their means, and any pair of numbers is in the order of the terminations.", "The slab is bare and stoichiometric. A learned potential (PET-OMat) chose its cut and starting positions, from which r²SCAN relaxed it, with its middle held. A reconstruction may have been missed, and no other thickness was tried."], "values": {"mean_surface_energy_J_per_m2": 1.17, "work_function_eV": [4.58, 4.02], "mean_tensile_surface_stress_averaged_over_directions_N_per_m": 0.7, "outer_atoms_move_out_from_slab_middle_A": [{"Ga": {"least": -0.1, "greatest": 0.45}}, {"Ga": -0.14}]}, "structure": {"cell": {"a": 6.482, "c": 6.58}, "sites": [["Rh", "4f", 0.1597, 0.1597, 0], ["Ga", "4c", 0, 0.5, 0], ["Ga", "8j", 0.357, 0.357, 0.2489]], "relaxed_in": "r²SCAN", "starting_structure": "a calculated one from the Materials Project", "slab": {"atoms": 32, "thickness_A": 13.0, "surface_cell": {"a": 6.48, "b": 6.58, "gamma": 90.0}}}, "ground_state": {"method": "r²SCAN", "program": "dft", "energy_above_hull_meV_per_atom": 16, "magnetic_order": "none"}, "notes_on_the_results": {"notes": ["Another cut of this face gives 1.14 J/m².", "The remaining notes are on the crystal's structure and ground state.", "Another structure of this formula, in space group Cmcm, lies 16 meV per atom below the crystal."]}, "run_times": {"this_property": ["The learned potential PET-OMat, first guess at the structure, which DFT may not use (16 atoms): 10 s on 4 vCPUs (AMD EPYC).", "The learned potential PET-OMat, screening and relaxations of candidate slabs, 3 runs (at most 112 atoms): from 92 s (1 face) to 9.7 min (13 faces) on 16 vCPUs, summing to 13 min.", "r²SCAN relaxation in a fixed cell, 4 runs (cell with vacuum): from 40 s (32 atoms, 36 k-points, 7 steps) to 3.8 min (64 atoms, 18 k-points, 8 steps) on 16 vCPUs, summing to 7.7 min.", "r²SCAN relaxation in a fixed cell (48 atoms, 16 k-points, cell with vacuum, 7 steps): 6 s on one H100 GPU.", "r²SCAN single point, 5 runs: from 55 s (16 atoms, 810 k-points) to 4.3 min (48 atoms, 36 k-points, cell with vacuum) on 4 vCPUs, summing to 13 min.", "r²SCAN single point, 4 runs: from 28 s (16 atoms, 810 k-points) to 83 s (64 atoms, 45 k-points, cell with vacuum) on 16 vCPUs, summing to 4.2 min.", "Together these used 7.5 vCPU-hours and 6 s of an H100.", "These runs were for 5 cuts of its faces together."]}}